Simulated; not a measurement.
{"formula": "Ga0.25Fe0.75N", "space_group": "F-43m", "property": "random alloy", "of": {"alloy": "Ga1-xFexN", "x": 0.75}, "method": {"name": "r²SCAN on a special quasirandom cell of 64 atoms, at 0 K and without the entropy of mixing; the gap is HSE06's without spin–orbit coupling, from that cell's highest filled level to its lowest empty one", "program": "The DFT code, and icet 4.0 for the arrangement", "known_error": "In our tests on 44 magnetic insulators of 3d metals, HSE06 missed the measured gap, mostly an edge of absorption, by 0.7 eV on average, and was usually too wide."}, "notes": ["The gap is that of one small arrangement, whose outermost levels may lie on a few atoms, so it can differ in a larger cell.", "The cell's spins were started in the antiferromagnetic order that was found for FeN. No other start was tried, so a lower state may exist, and a real alloy's spins may be disordered. The mixing energy is taken from each end member's own lowest state, which for GaN has no moments.", "Without a U, r²SCAN's gap in a compound with moments on an open d shell can be several times too narrow, or missing.", "HSE06 can hold up the moments of an open d shell, and open a false gap in a compound that is really a metal, or make a real gap far too wide.", "r²SCAN can choose the wrong magnetic order for an end member, or give one to a crystal that really has none.", "The distances are means over each shared site's 4 nearest atoms."], "structure": {"cell": {"a": 4.472}, "sites": [[{"Ga": 0.25, "Fe": 0.75}, "4a", 0, 0, 0], ["N", "4c", 0.25, 0.25, 0.25]], "relaxed_in": "r²SCAN", "starting_structure": "one between the relaxed GaN and FeN, both begun in the structure of GaN, which is a calculated one from the Open Quantum Materials Database"}, "values": {"band_gap_eV": 2.07, "mixing_energy_meV_per_atom": 45.4, "interaction_parameter_eV_per_shared_site": 0.485, "formation_energy_eV_per_atom": -0.228, "net_spin_moment_μB_per_atom": 0.0, "mean_sizes_of_spin_moments_in_atomic_spheres_μB": {"Fe": 3.25, "N": 0.05}, "density_g_per_cm3": 5.45, "volume_Å3_per_atom": 11.18, "volume_above_vegards_law_percent": 1.1, "mean_nearest_neighbour_distances_Å": {"Ga–N": 1.94, "Fe–N": 1.94}}, "ground_state": {"method": "r²SCAN", "program": "dft", "energy_above_hull_meV_per_atom": 47}, "notes_on_the_results": {"notes": ["The search for the arrangement kept half of the Fe atoms on the sites of each direction of spin, as a random alloy has them on average.", "The structure is the supercell's average, in GaN's symmetry, and the atoms lie up to 0.06 Å from its sites. A learned potential took the relaxation's first steps, and DFT finished it.", "The formation energy is relative to ferromagnetic bcc Fe, α-Ga and N₂ molecules."]}, "run_times": {"this_property": ["r²SCAN single point, 40 runs: from 3 s (2 atoms, 7×7×7 k-mesh, spin-polarised) to 26 s (8 atoms, 1,024 k-points, spin-polarised, light settings) on 4 vCPUs, summing to 7.5 min.", "r²SCAN single point, 4 runs (spin-polarised): from 6 s (8 atoms, 864 k-points, light settings) to 4.3 min (64 atoms, 54 k-points) on 16 vCPUs (AMD EPYC), summing to 4.8 min.", "r²SCAN relaxation, 13 runs: from 4 s (2 atoms, 7×7×7 k-mesh, 2 steps) to 24 s (2 atoms, 21×21×21 k-mesh, spin-polarised, 6 steps) on 4 vCPUs, summing to 3.0 min.", "r²SCAN relaxation, 6 runs (spin-polarised): from 7 s (8 atoms, 600 k-points, 4 steps) to 5.7 min (64 atoms, 36 k-points, 7 steps) on 16 vCPUs, summing to 6.8 min.", "r²SCAN single point with band energies, 2 runs (2 atoms, 7×7×7 k-mesh): 3 s (bands at 96 k-points) and 3 s (bands at 2 k-points) on 4 vCPUs (AMD EPYC 9R45).", "r²SCAN single point with band energies, 5 runs (spin-polarised): from 14 s (8 atoms, 3,456 k-points, bands at 11 k-points) to 8.8 min (64 atoms, 54 k-points, bands at 37 k-points) on 16 vCPUs, summing to 15 min.", "The learned potential PET-OMat, first guess at the structure, which DFT may not use (2 atoms): 10 s on 4 vCPUs (AMD EPYC).", "The learned potential PET-OMat, relaxations of the shaken end members, with the choice of their supercell (64 atoms): 20 s on 4 vCPUs (AMD EPYC).", "icet and the learned potential PET-OMat, search for a special quasirandom structure, and its relaxation to start DFT from, 2 runs (64 atoms): 33 to 44 s each on 4 vCPUs (AMD EPYC).", "HSE06 single point with band energies (64 atoms, 8 k-points, bands at 2 k-points, spin-polarised): 6.6 min on 32 vCPUs (Intel Xeon).", "Together these used 11 vCPU-hours.", "Its runs, timed or not, include those on its pure end members."]}}